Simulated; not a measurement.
{"fragment": "RuCp2", "formula": "RuC10H10", "covered_by": "(Cp)*, 2 in the cell, or 1.3 a nm²", "abbreviations": {"Cp": "cyclopentadienyl, C5H5"}, "face": "Ru(0001)", "about": "Part of a network of reactions for the thermal atomic layer deposition of Ru on itself. The slab was cut from the crystal at rev-vdW-DF2's lattice (a = 2.711, c = 4.276 Å), and is 6.4 Å thick, with its lowest 50% of atoms held. In rev-vdW-DF2's tests of this slab with Cl, CO and an adatom, a finer k-mesh than the energies' moved an energy of adsorption by up to 0.01 eV (0.5%), a wider cell (where the site was the same) by 0.01 eV (0.6%), and more held layers by 0.07 eV (3.3%), where the percentages are of those energies' mean size.", "method": "Plane-wave PAW DFT in our DFT code. rev-vdW-DF2 made the structures and vibrations, from starts that learned potentials proposed, and r²SCAN+rVV10, optB88-vdW and RPBE are single points on those structures. optB88-vdW is close kin to rev-vdW-DF2, so their agreement shows little. RPBE has no dispersion, so it binds large fragments too weakly, to the slab and to each other. A star marks what is adsorbed. Energies are electronic, with no zero-point energy unless they say so. PET-MAD ran with D3 dispersion. The slab is Ru100, with its lowest 50 atoms held, in a cell of 1.59 nm² by 27.5 Å, with a dipole correction. Its k-mesh is 2×2 shifted for structures and 3×3 shifted for energies, which are extrapolated from a Gaussian smearing of 0.2 eV. Each energy had a search for lower electronic states. rev-vdW-DF2's also tested for a magnet, and the other methods have spin only where it found one. In a bond or a structure the slab's atoms are marked (s) and the layer's (l), and z is from the slab's highest atom under the layer alone. Atoms count as bonded within 1.22 times the sum of their covalent radii plus 0.1 Å, and hollows of different stacking aren't told apart. Wavenumbers are with the slab held still, so by the reduced mass the stretch of a bond to one of its atoms is too low, by up to about half where that atom is much the lighter. The layer is held still too, so the stretch of a heavy atom's bond to one of its light atoms can be several times too low. The layer's copies are spectators, and whatever the equation names is added to them. Every structure has that same count, which stay whole on the slab but are arranged anew, and its energy is taken against the layer alone, as its own search arranged it, which needn't be the lowest way. What is added can squeeze the spectators into the rest of a small cell, which can cost more than on a wide face at this coverage. Only a metal atom that is added, bare or in a complex, may bond to spectators, and not if one of its ligands is their like. Any other bond to one counts as another species, and so as another step. Whether such a layer would form, or last at a process's temperature, isn't tested here.", "the_layer_alone_in_rev-vdW-DF2": {"copies_by_their_bonds": {"C to 1 Ru (×5)": 2}}, "known_errors": ["Against 9 binding energies of H, O and small molecules on Ru, Rh and Ir, derived from measurements, the mean absolute error was 0.33 eV (29% of the mean size) in rev-vdW-DF2, 0.49 (43%) in r²SCAN+rVV10, 0.33 (29%) in optB88-vdW and 0.29 (25%) in RPBE. In rev-vdW-DF2, all of them were too strong. RPBE's error is mostly that of NH₃ and two alkanes, which it binds too weakly or not at all. In rev-vdW-DF2, 7 differences between them of over 0.2 eV (0.61 on average) were 25% off, and 100% had the right sign. So rev-vdW-DF2 missed our pass mark (0.2 eV and 25%, with differences under 50% off and 85% right in sign). Trends between faces are barely tested. No measured case had a halogen, a precursor or a large ligand, or was on Mo or a compound.", "In all 26 whole reactions that were checked against tabulated enthalpies (of metal halides, carbonyls and RuO₄), all four methods put the way from the gaseous precursor to the film too far uphill, by a mean 1.6 to 1.9 eV a molecule (47% to 57% of the mean size). Their spread doesn't show this error, and how it's shared among the steps is unknown.", "That check is of clean faces. Among spectators only two values were checked, water's binding among O on Ru and CO's barrier to burning among O on Rh (with 0.44 of a layer, against the measured 0.5), and the mean absolute error was 0.18 eV (20% of the mean size) in rev-vdW-DF2, 0.33 (37%) in r²SCAN+rVV10, 0.18 (21%) in optB88-vdW and 0.27 (30%) in RPBE. These are too few for a pass.", "A lower arrangement may exist. A fragment that is no step's reactant has seldom had such a start.", "Of 161 random states and tops on covered faces, a search twice as long from another seed found one lower by over 0.1 eV for 29 (18%), by 1.12 eV at most, and only a higher one for 25. It found one for 1 of the 2 that had none.", "In 14 random cases with no spin in the narrower cells, VASP's r²SCAN+rVV10 gave the saddles' heights over their two ends within 0.008 eV of this program's on average (1.0% of their mean size), and 0.04 eV at worst."], "search": "The learned potential PET-MAD relaxed 56 starts, and then 32 changes to the lowest. The starts brought the free molecule down onto the layer or into a hole in it, or took its poses from the clean face, so a lower form may lie behind a barrier. Another learned potential relaxed the lowest again. DFT relaxed 5 of the proposed structures.", "reaction": "RuCp2(g) → RuCp2*", "its_energy_eV": {"covered": {"rev-vdW-DF2": -0.69, "r²SCAN+rVV10": -0.85, "optB88-vdW": -0.88, "RPBE": 0.34, "range": "1.22 eV, 177% of their mean size (0.19 eV without RPBE)", "signs": "differ, but only by RPBE's"}, "clean": {"rev-vdW-DF2": -1.12, "r²SCAN+rVV10": -1.43, "optB88-vdW": -1.06, "RPBE": 0.53}}, "rise_from_the_clean_face_eV": {"rev-vdW-DF2": 0.43, "r²SCAN+rVV10": 0.58, "optB88-vdW": 0.19, "RPBE": -0.19, "range": "0.77 eV, 222% of their mean size (0.39 eV without RPBE)", "signs": "differ, but only by RPBE's"}, "in_rev-vdW-DF2": {"bonded": "no bond to the slab", "bonded_on_the_clean_face": "C to 1 Ru (×3)", "bonds_to_the_slab_Å": "none, and the nearest contact is 2.68 Å", "own_bonds_Å": {"Ru1–C2": 2.19, "Ru1–C4": 2.19, "C2–C4": 1.43, "Ru1–C6": 2.18, "C4–C6": 1.43, "Ru1–C8": 2.18, "C6–C8": 1.44, "Ru1–C10": 2.19, "C2–C10": 1.43, "C8–C10": 1.43, "Ru1–C12": 2.18, "Ru1–C14": 2.18, "C12–C14": 1.44, "Ru1–C16": 2.19, "C14–C16": 1.44, "Ru1–C18": 2.19, "C16–C18": 1.43, "Ru1–C20": 2.19, "C12–C20": 1.43, "C18–C20": 1.43}, "bader_charge_e": -0.05, "bader_charges_e": {"Ru1": 0.61, "C2": -0.12, "C4": -0.12, "C6": -0.11, "C8": -0.1, "C10": -0.11, "C12": -0.1, "C14": -0.1, "C16": -0.11, "C18": -0.13, "C20": -0.12}, "work_function_eV": {"the_layer_alone": 4.33, "with_it": 4.1}, "wavenumbers_cm-1": "22 25 35 39 55 67 77 145 147 323 376 382 383 439 441 570 575 584 585 780 786 791 795 795 796 818 822 823 825 861 863 870 873 978 980 989 991 1027 1031 1036 1040 1094 1097 1230 1234 1329 1330 1349 1350 1388 1390 1391 1394 3039 3056 3060 3100 3126 3127 3134 3136 3145 3146", "to_the_nearest_spectators_Å": ["C4–H(l) 3.07", "Ru1–H(l) 3.35"], "structure_Å": "Ru1 0.00 0.00 4.51; C2 -1.66 -0.99 3.47; H3 -2.13 -0.66 2.54; C4 -0.55 -1.89 3.56; H5 -0.01 -2.32 2.71; C6 -0.28 -2.12 4.95; H7 0.50 -2.76 5.35; C8 -1.22 -1.35 5.72; H9 -1.28 -1.31 6.80; C10 -2.07 -0.65 4.80; H11 -2.89 0.01 5.07; C12 1.99 0.65 5.14; H13 2.71 0.00 5.63; C14 1.00 1.45 5.79; H15 0.84 1.53 6.87; C16 0.26 2.16 4.78; H17 -0.55 2.86 4.95; C18 0.80 1.78 3.51; H19 0.48 2.14 2.53; C20 1.87 0.85 3.73; H21 2.47 0.38 2.95; H(l) -2.30 -4.21 2.55; H(l) -2.13 1.69 2.55"}, "notes": ["RuCp2* is bound differently on the clean face (C to 1 Ru (×3)), so the two faces' values are of unlike states."], "run_times": ["a search for a fragment's layers with the learned potential PET-MAD (180 atoms): 3,117 s on 16 vCPUs (AMD EPYC).", "anneals by molecular dynamics, and relaxations with a learned potential, and not DFT (120 atoms): 111 s on one shared H100.", "relaxations with a learned potential, and not DFT, 2 runs (120 to 141 atoms): 2 s each on one shared H100.", "rev-vdW-DF2 relaxation of a slab in our DFT code, 9 runs (120 to 141 atoms): 376 to 3,965 s each on 16 vCPUs (AMD EPYC, Intel Xeon).", "rev-vdW-DF2 single point on a slab in our DFT code, with a search for lower electronic states, 5 runs (120 to 141 atoms): 165 to 1,982 s each on 16 vCPUs (AMD EPYC, Intel Xeon).", "a search for a fragment's poses with the learned potential PET-MAD (121 atoms): 428 s on 16 vCPUs (AMD EPYC).", "a search for a fragment's poses among spectators with the learned potential PET-MAD (141 atoms): 530 s on 16 vCPUs (AMD EPYC).", "r²SCAN+rVV10 single point on a slab in our DFT code, with a search for lower electronic states, 2 runs (120 to 141 atoms): 475 to 492 s each on 16 vCPUs (AMD EPYC).", "optB88-vdW single point on a slab in our DFT code, with a search for lower electronic states, 2 runs (120 to 141 atoms): 170 to 250 s each on 16 vCPUs (AMD EPYC, Intel Xeon).", "RPBE single point on a slab in our DFT code, with a search for lower electronic states, 2 runs (120 to 141 atoms): 140 to 336 s each on 16 vCPUs (Intel Xeon).", "rev-vdW-DF2 force constants of an adsorbate by finite differences in our DFT code, 4 runs (141 atoms): 1,125 to 2,350 s each on 16 vCPUs (AMD EPYC, Intel Xeon)."]}